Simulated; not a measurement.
{"fragment": "SiH3SiHSiH3", "formula": "Si3H7", "face": "TiSi(210)", "about": "Part of a network of reactions for the thermal atomic layer deposition of TiSi on itself. The slab was cut from the crystal at rev-vdW-DF2's lattice (a = 6.520, b = 3.632, c = 4.994 Å), and is 8.2 Å thick, with its lowest 56% of atoms held and Si outermost. In rev-vdW-DF2 it had the lowest surface energy of 38 endings of 9 low-index faces that aren't polar, each in its smallest cell, at chemical potentials midway between those of the film's equilibria with its two neighbouring solids. In rev-vdW-DF2's tests of this slab with Cl, CO and an adatom, a finer k-mesh than the energies' moved an energy of adsorption by up to 0.005 eV (0.3%), a wider cell (where the site was the same) by 0.006 eV (0.4%), and more held layers by 0.03 eV (1.6%), where the percentages are of those energies' mean size.", "method": "Plane-wave PAW DFT. rev-vdW-DF2 made the structures and vibrations, from starts that learned potentials proposed, and r²SCAN+rVV10, optB88-vdW and RPBE are single points on those structures. optB88-vdW is close kin to rev-vdW-DF2, so their agreement shows little, and RPBE has no dispersion, so it binds large fragments too weakly. A star marks what is adsorbed. Each fragment is alone in its cell on a clean face, where a film that grows is crowded and rough. Energies are electronic, with no zero-point energy unless they say so. The slab is Ti32Si32, with its lowest 36 atoms held, in a cell of 0.97 nm² by 25 Å, with a dipole correction. Its k-mesh is 2×2 shifted for structures and 3×3 shifted for energies, which are extrapolated from a Gaussian smearing of 0.2 eV. Each energy had a search for lower electronic states. rev-vdW-DF2's also tested for a magnet, and the other methods have spin only where it found one. Free molecules and solids were relaxed in rev-vdW-DF2 too, in cells and meshes of their own, and each method has one cutoff for them and the slab. Atoms count as bonded within 1.22 times the sum of their covalent radii plus 0.1 Å, and hollows of different stacking aren't told apart. Wavenumbers are with the slab held still, so by the reduced mass the stretch of a bond to one of its atoms is too low, by up to about half where that atom is much the lighter.", "search": "The learned potential PET-MAD relaxed 112 starts, which were made by docking it at random sites. It then tried 64 changes to the lowest. Another learned potential relaxed 144 more starts. DFT relaxed 6 of the proposed structures. Its state came from none of those searches' starts, but from a second search or a saddle's descent.", "known_errors": ["Against 9 binding energies of H, O and small molecules on Ru, Rh and Ir, derived from measurements, the mean absolute error was 0.33 eV (29% of the mean size) in rev-vdW-DF2, 0.49 (43%) in r²SCAN+rVV10, 0.33 (29%) in optB88-vdW and 0.29 (25%) in RPBE. In rev-vdW-DF2, all of them were too strong. RPBE's error is mostly that of NH₃ and two alkanes, which it binds too weakly or not at all. In rev-vdW-DF2, 7 differences between them of over 0.2 eV (0.61 on average) were 25% off, and 100% had the right sign. So rev-vdW-DF2 missed our pass mark (0.2 eV and 25%, with differences under 50% off and 85% right in sign). Trends between faces are barely tested. No measured case had a halogen, a precursor or a large ligand, or was on Mo or a compound.", "A random 75 early fragments were searched again, about three times as hard and from another seed. In rev-vdW-DF2 that found a state over 0.1 eV lower (3% of a mean formation energy) in 6 of them, by at most 0.8 eV. The larger ones among them had had about 50 to 65 starts on PET-MAD, where later ones have 112."], "first_starts_that_became_something_else_on_PET-MAD": {"SiH3SiH* + SiH3*": 2, "SiH3SiHSiH2* + H*": 1}, "formation_energy_eV": {"reaction": "3 SiH4(g) → SiH3SiHSiH3* + 2.5 H2(g)", "rev-vdW-DF2": -2.43, "r²SCAN+rVV10": -2.46, "optB88-vdW": -2.1, "RPBE": -0.97, "range": "1.49 eV, 75% of their mean size (0.36 eV without RPBE)", "signs": "agree"}, "in_rev-vdW-DF2": {"bonded": "Si to 2 Ti; H to 1 Ti (×2); Si to 1 Si and 2 Ti (×2)", "bonds_to_the_slab_Å": {"Si1–Ti(s)": [2.63, 2.74], "H2–Ti(s)": [1.9], "Si5–Si(s)": [2.38], "Si5–Ti(s)": [2.53, 2.59], "Si7–Ti(s)": [2.68, 2.7], "Si7–Si(s)": [2.86], "H10–Ti(s)": [1.88]}, "own_bonds_Å": {"Si1–H2": 1.61, "Si1–H3": 1.52, "Si1–H4": 1.5, "Si1–Si5": 2.71, "Si5–H6": 1.5, "Si5–Si7": 2.67, "Si7–H8": 1.51, "Si7–H9": 1.5, "Si7–H10": 1.63}, "bader_charge_e": -1.02, "bader_charges_e": {"Si1": 1.53, "Si5": 0.33, "Si7": 1.55}, "work_function_eV": {"clean": 4.59, "with_it": 4.82}, "d_band_centre_of_the_bonded_atoms_when_clean_eV": 1.05, "largest_move_of_a_slab_atom_Å": 0.14, "wavenumbers_cm-1": "122 133 176 184 218 246 248 274 321 441 448 470 480 496 560 622 670 747 782 897 911 1242 1286 1470 1519 1986 2049 2071 2081 2091", "poses_and_their_eV_above_it_on_the_structures_mesh": [["Si to 2 Ti; H to 1 Ti (×2); Si to 1 Si and 2 Ti (×2)", 0.0], ["Si to 1 Ti; H to 1 Ti (×3); Si to 1 Si and 2 Ti (×2)", 0.27], ["Si to 1 Ti; H to 1 Ti (×3); Si to 1 Si and 3 Ti; Si to 1 Si and 2 Ti", 0.33], ["Si to 1 Si and 2 Ti (×2); H to 1 Ti (×3)", 0.36], ["Si to 1 Si and 2 Ti (×2); H to 1 Ti (×2)", 0.36], ["Si to 1 Si and 2 Ti; H to 1 Ti (×3); Si to 2 Si and 2 Ti; Si to 1 Ti", 0.52]], "structure_Å": "Si1 0.00 0.00 1.61; H2 1.51 -0.34 1.17; H3 -0.34 -1.32 2.28; H4 0.30 0.92 2.75; Si5 -2.69 -0.22 1.40; H6 -3.05 -0.03 2.85; Si7 -3.80 -2.64 1.64; H8 -5.01 -2.17 2.41; H9 -2.73 -2.85 2.67; H10 -4.25 -4.19 1.51; Ti(s) 1.41 -0.25 -0.72; Ti(s) -1.39 1.02 -0.38; Ti(s) -3.43 -1.46 -0.75; Si(s) -4.12 1.03 -0.02; Ti(s) -4.05 -4.45 -0.35; Si(s) -1.68 -3.54 -0.05"}, "run_times": ["a search for a fragment's poses with the learned potential PET-MAD (74 atoms): 397 s on 16 vCPUs (AMD EPYC).", "relaxations with a learned potential, and not DFT (74 atoms): 19 s on one shared H100.", "rev-vdW-DF2 relaxation of a slab, 7 runs (64 to 74 atoms): 52 to 150 s each on 16 vCPUs (AMD EPYC, Intel Xeon).", "rev-vdW-DF2 single point on a slab, with a search for lower electronic states, 3 runs (64 to 74 atoms): 60 to 236 s each on 16 vCPUs (AMD EPYC, Intel Xeon).", "r²SCAN+rVV10 single point on a slab, with a search for lower electronic states, 2 runs (64 to 74 atoms): 193 to 346 s each on 16 vCPUs (Intel Xeon).", "optB88-vdW single point on a slab, with a search for lower electronic states, 2 runs (64 to 74 atoms): 45 to 72 s each on 16 vCPUs (AMD EPYC, Intel Xeon).", "RPBE single point on a slab, with a search for lower electronic states, 2 runs (64 to 74 atoms): 32 to 38 s each on 16 vCPUs (AMD EPYC, Intel Xeon).", "rev-vdW-DF2 force constants of an adsorbate by finite differences in the DFT code, 2 runs (74 atoms): 505 to 618 s each on 16 vCPUs (Intel Xeon)."]}